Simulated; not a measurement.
{"formula": "MgHgCd2S4", "space_group": "I-42m", "property": "large polarons", "method": {"name": "r²SCAN+rVV10, by Fröhlich's model and Feynman's solution of it, from the band masses, the Born charges and the vibrations at Γ, with the response to a field in r²SCAN", "program": "dft", "known_error": "In our tests on six simple semiconductors and halides, the electrons' coupling lay within 20% of the value that follows from measurements in five (listed by Devreese, arXiv:cond-mat/0004497) and was half of it in CuCl (whose measured phonon we took from memory), and holes, edges of d or f bands and compounds of Pb, Bi or Po weren't tested."}, "notes": ["Spin–orbit coupling is left out. Where an edge is made of the levels of Hg, other than s levels, it can change that carrier's mass severalfold, and the other values change with the mass.", "Masses are in electron masses, at the polar phonons' energy from each band edge, and α is the Fröhlich coupling. The model leaves out short-range forces, which can trap a carrier whatever its α.", "The remaining notes are on the crystal's structure and ground state.", "The gap in r²SCAN+rVV10 is typically 20 to 30% too narrow, by our tests."], "values": {"electron_frohlich_coupling": 0.774, "electron_polaron_binding_meV": 24, "electron_polaron_mass_m_e": 0.21, "hole_frohlich_coupling": 1.76, "hole_polaron_binding_meV": 54, "hole_polaron_mass_m_e": null, "mean_longitudinal_polar_phonon_meV": 30}, "structure": {"cell": {"a": 5.8, "c": 11.644}, "sites": [["Mg", "2a", 0, 0, 0], ["Hg", "2b", 0, 0, 0.5], ["Cd", "4d", 0, 0.5, 0.25], ["S", "8i", 0.2409, 0.2409, 0.1227]], "relaxed_in": "r²SCAN+rVV10", "starting_structure": "a calculated one from the Alexandria database"}, "ground_state": {"method": "r²SCAN+rVV10", "program": "dft", "energy_above_hull_meV_per_atom": 29, "magnetic_order": "none"}, "notes_on_the_results": {"notes": ["ε∞ is 5.50 and ε₀ is 10.0, and 1/ε∞ − 1/ε₀, as a mean over directions, is 0.0821. The longitudinal polar modes that screen most lie between 11 and 46 meV. One mean stands for them only roughly.", "Electrons, at Γ: the conductivity mass is 0.18, and α uses ⟨√m⟩² = 0.18. Summed over the polar modes, α is 0.77, and with a mean phonon of 30 meV the length √(ħ/2mω) is 26.5 Å. The polaron is bound by 23.5 meV, and its mass is 0.21.", "Holes, at Γ: the conductivity mass is 1.0, and α uses ⟨√m⟩² = 0.94, over 3 bands. Summed over the polar modes, α is 1.76, and with a mean phonon of 30 meV the length √(ħ/2mω) is 11.6 Å. The polaron is bound by 54.4 meV, and its mass is 1.4. The bands' mixing, which is left out, would make the polaron heavier. By direction and band, the masses run from about 0.17 to 2.4 or more, so one mass stands for them only roughly. The band is no ellipsoid, and by a rough estimate its warping could change the polaron's mass by over a fifth. So the polaron's mass counts as no value.", "Each band within 0.12 eV of an edge is calculated out to 0.4 Å⁻¹ from it, and interpolated smoothly between the calculated directions. The conductivity mass is from the carriers' mean squared speed in those bands, by Boltzmann's weights. Their kT is set to two fifths of the phonons' energy, so that a parabolic band's current would be carried at that energy.", "For the coupling and the range of masses, a band is taken as a parabola in each direction, which understates α and the polaron's mass where it flattens further out. Where it doesn't reach the phonons' energy, the parabola is fitted where it comes nearest to that, and is rough. In the coupling, a split-off band counts by its Boltzmann factor at 300 K, or is left out if it's over 0.04 eV away and flat in some direction. A polaron's mass is the conductivity mass times the factor that Feynman's whole solution gives for the ellipsoid that best fits its band."]}, "run_times": {"this_property": ["r²SCAN+rVV10 finite-difference Γ-point phonons with their ground state (8 atoms, 75 k-points): 82 s on 16 vCPUs (AMD EPYC).", "r²SCAN DFPT permittivity and Born charges with their ground state (8 atoms, 75 k-points, 192-point k-mesh for the field's response in a reduced basis): 3.5 min on 4 vCPUs (AMD EPYC).", "r²SCAN+rVV10 single point with band energies (8 atoms, 75 k-points, bands at 49 k-points): 19 s on 4 vCPUs (AMD EPYC).", "Together these used 37 vCPU-minutes."]}}